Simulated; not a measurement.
{"formula": "La6Ga11TaO28", "space_group": "C2", "property": "electric field gradients and quadrupole couplings", "method": {"name": "r²SCAN", "program": "dft", "known_error": "In our tests on 74 crystals, 83 quadrupole couplings of various elements lay typically 10% from the measured ones, and within 25% four times in five, though small ones can be far off."}, "notes": ["The gradients are for atoms at rest. Vzz is the tensor's principal value of largest size. A coupling is the size of eQVzz/h, for the isotope's tabulated quadrupole moment Q (Stone, IAEA, INDC(NDS)-0833, 2021). A site's number counts its element's sites in the structure's order.", "Spin–orbit coupling is left out, which can move the gradients at and beside Ta. In our tests it moved some heavy elements' by next to nothing, and Bi's in Bi₂Se₃ by over half.", "The remaining notes are on the crystal's structure and ground state.", "In a wide-gap oxide of Ti, V, Nb, Ta, Mo or W, the gap in r²SCAN is typically 0 to 15% below the measured edge of absorption, by our tests."], "caution": "Some of these results are doubtful; see the notes after them.", "structure": {"cell": {"a": 17.586, "b": 8.241, "c": 10.247, "beta": 125.59}, "sites": [["La", "2a", 0, 0, 0], ["La", "2b", 0, 0.9848, 0.5], ["La", "4c", 0.21, 0.6292, 0.2093], ["La", "4c", 0.2143, 0.6295, 0.7146], ["Ga", "2a", 0, 0.4182, 0], ["Ga", "4c", 0.0039, 0.6562, 0.2447], ["Ga", "4c", 0.1188, 0.2953, 0.3632], ["Ga", "4c", 0.1218, 0.3004, 0.8782], ["Ga", "4c", 0.1642, 0.9196, 0.8987], ["Ga", "4c", 0.1687, 0.9155, 0.4028], ["Ta", "2b", 0, 0.4162, 0.5], ["O", "4c", 0.0365, 0.2375, 0.915], ["O", "4c", 0.0419, 0.2369, 0.4264], ["O", "4c", 0.0683, 0.5702, 0.453], ["O", "4c", 0.0696, 0.8007, 0.7273], ["O", "4c", 0.0731, 0.5612, 0.9513], ["O", "4c", 0.077, 0.8004, 0.2245], ["O", "4c", 0.1072, 0.4557, 0.2304], ["O", "4c", 0.1104, 0.4439, 0.7261], ["O", "4c", 0.1541, 0.1188, 0.808], ["O", "4c", 0.1553, 0.1136, 0.3063], ["O", "4c", 0.1655, 0.9138, 0.5756], ["O", "4c", 0.1684, 0.9205, 0.0786], ["O", "4c", 0.2255, 0.3365, 0.572], ["O", "4c", 0.2311, 0.3372, 0.0805]], "relaxed_in": "r²SCAN", "starting_structure": "a calculated one from the Materials Project"}, "values": {"sites": {"La1": {"Vzz_1e21_V_per_m2": -12.5, "asymmetry": 0.57, "isotope": "139La", "quadrupole_coupling_size_MHz": 62.0, "highest_NQR_line_MHz": 12.8}, "La2": {"Vzz_1e21_V_per_m2": -7.46, "asymmetry": 0.87, "isotope": "139La", "quadrupole_coupling_size_MHz": 37.2, "highest_NQR_line_MHz": 7.32}, "La3": {"Vzz_1e21_V_per_m2": -11.8, "asymmetry": 0.46, "isotope": "139La", "quadrupole_coupling_size_MHz": 59.0, "highest_NQR_line_MHz": 12.4}, "La4": {"Vzz_1e21_V_per_m2": 9.23, "asymmetry": 0.78, "isotope": "139La", "quadrupole_coupling_size_MHz": 46.0, "highest_NQR_line_MHz": 9.21}, "Ga1": {"Vzz_1e21_V_per_m2": -3.1, "asymmetry": 0.01, "Vzz_axis": "along c", "isotope": "69Ga", "quadrupole_coupling_size_MHz": 12.8, "highest_NQR_line_MHz": 6.41}, "Ga2": {"Vzz_1e21_V_per_m2": -6.32, "asymmetry": 0.82, "Vzz_axis": "towards a neighbouring O", "isotope": "69Ga", "quadrupole_coupling_size_MHz": 26.1, "highest_NQR_line_MHz": 14.4}, "Ga3": {"Vzz_1e21_V_per_m2": -6.37, "asymmetry": 0.55, "Vzz_axis": "towards a neighbouring O", "isotope": "69Ga", "quadrupole_coupling_size_MHz": 26.3, "highest_NQR_line_MHz": 13.8}, "Ga4": {"Vzz_1e21_V_per_m2": -6.2, "asymmetry": 0.58, "Vzz_axis": "towards a neighbouring O", "isotope": "69Ga", "quadrupole_coupling_size_MHz": 25.7, "highest_NQR_line_MHz": 13.5}, "Ga5": {"Vzz_1e21_V_per_m2": -5.27, "asymmetry": 0.32, "Vzz_axis": "towards a neighbouring O", "isotope": "69Ga", "quadrupole_coupling_size_MHz": 21.8, "highest_NQR_line_MHz": 11.1}, "Ga6": {"Vzz_1e21_V_per_m2": -5.65, "asymmetry": 0.26, "Vzz_axis": "along c (towards a neighbouring O)", "isotope": "69Ga", "quadrupole_coupling_size_MHz": 23.4, "highest_NQR_line_MHz": 11.8}, "Ta": {"Vzz_1e21_V_per_m2": -12.8, "asymmetry": 0.18, "isotope": "181Ta", "quadrupole_coupling_size_MHz": 981, "highest_NQR_line_MHz": 210}, "O1": {"Vzz_1e21_V_per_m2": 5.81, "asymmetry": 0.52, "isotope": "17O", "quadrupole_coupling_size_MHz": 3.6, "highest_NQR_line_MHz": 1.03}, "O2": {"Vzz_1e21_V_per_m2": 5.16, "asymmetry": 0.38, "isotope": "17O", "quadrupole_coupling_size_MHz": 3.19, "highest_NQR_line_MHz": 0.932}, "O3": {"Vzz_1e21_V_per_m2": 5.2, "asymmetry": 0.36, "isotope": "17O", "quadrupole_coupling_size_MHz": 3.22, "highest_NQR_line_MHz": 0.943}, "O4": {"Vzz_1e21_V_per_m2": 4.92, "asymmetry": 0.74, "isotope": "17O", "quadrupole_coupling_size_MHz": 3.05, "highest_NQR_line_MHz": 0.841}, "O5": {"Vzz_1e21_V_per_m2": 5.62, "asymmetry": 0.59, "isotope": "17O", "quadrupole_coupling_size_MHz": 3.48, "highest_NQR_line_MHz": 0.986}, "O6": {"Vzz_1e21_V_per_m2": -4.65, "asymmetry": 0.99, "isotope": "17O", "quadrupole_coupling_size_MHz": 2.88, "highest_NQR_line_MHz": 0.763}, "O7": {"Vzz_1e21_V_per_m2": 5.67, "asymmetry": 0.49, "isotope": "17O", "quadrupole_coupling_size_MHz": 3.51, "highest_NQR_line_MHz": 1.01}, "O8": {"Vzz_1e21_V_per_m2": 5.24, "asymmetry": 0.37, "isotope": "17O", "quadrupole_coupling_size_MHz": 3.24, "highest_NQR_line_MHz": 0.949}, "O9": {"Vzz_1e21_V_per_m2": 4.78, "asymmetry": 0.84, "isotope": "17O", "quadrupole_coupling_size_MHz": 2.96, "highest_NQR_line_MHz": 0.804}, "O10": {"Vzz_1e21_V_per_m2": 4.74, "asymmetry": 0.91, "isotope": "17O", "quadrupole_coupling_size_MHz": 2.93, "highest_NQR_line_MHz": 0.788}, "O11": {"Vzz_1e21_V_per_m2": 6.13, "asymmetry": 0.02, "isotope": "17O", "quadrupole_coupling_size_MHz": 3.8, "highest_NQR_line_MHz": 1.14}, "O12": {"Vzz_1e21_V_per_m2": 5.89, "asymmetry": 0.02, "isotope": "17O", "quadrupole_coupling_size_MHz": 3.65, "highest_NQR_line_MHz": 1.09}, "O13": {"Vzz_1e21_V_per_m2": 4.64, "asymmetry": 0.88, "isotope": "17O", "quadrupole_coupling_size_MHz": 2.87, "highest_NQR_line_MHz": 0.775}, "O14": {"Vzz_1e21_V_per_m2": 4.83, "asymmetry": 0.88, "isotope": "17O", "quadrupole_coupling_size_MHz": 2.99, "highest_NQR_line_MHz": 0.807}}}, "ground_state": {"method": "r²SCAN", "program": "dft", "energy_above_hull_meV_per_atom": 2, "magnetic_order": "none"}, "notes_on_the_results": {"notes": ["By Löwdin's projections, Ga2's p orbital along the axis of Vzz holds 0.45 electrons, and the two across it 0.42 each on average; Ga3's p orbital along the axis of Vzz holds 0.45 electrons, and the two across it 0.42 each on average; Ga4's p orbital along the axis of Vzz holds 0.45 electrons, and the two across it 0.42 each on average. These counts move charge from anions to cations, so they compare only between sites with like neighbours, and to about 0.03 electron. In our tests an imbalance of under 0.2 electron followed the gradient poorly.", "Where the asymmetry is near 1, Vzz's sign and axis say little.", "The remaining notes are on the crystal's structure and ground state.", "The crystal's relaxation began in space group P1 with 46 atoms in the primitive cell, and ended within 0.03 Å of the higher symmetry of space group C2."]}, "run_times": {"this_property": ["r²SCAN single point with electric field gradients (46 atoms, 80 k-points): 87 s on 16 vCPUs (Intel Xeon).", "r²SCAN single point (46 atoms, 80 k-points): 2.0 min on 16 vCPUs (Intel Xeon).", "Together these used 55 vCPU-minutes."]}}